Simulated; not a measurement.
{"material": "amorphous Zr₅₉Si₃₁La₁₀ oxide", "family": "amorphous high-κ oxides", "design": {"base": "Zr", "second": "La", "second_percent": 10, "third": "Si", "third_percent": 31, "fourth": null, "fourth_percent": 0, "nitrogen": 0}, "nominal_atomic_percent": {"La": 3.39, "O": 66.1, "Si": 10.51, "Zr": 20.0}, "method": "One cell of this glass, which learned potentials quenched from the melt and DFT then relaxed. One cell's values scatter about the glass's. Springs kept the hot anions from pairing. So fast a quench leaves more disorder than a real glass has, and the composition may really crystallise or unmix. VASP then calculated the cells in r²SCAN+rVV10 at one k-point, without spin. A cell counts as relaxed if no force is over 0.15 eV/Å. A learned potential proposes how the ions follow a strain or a field, and directions in which it slides are pinned. That can leave one cell's modulus a fifth too high. The moduli are Voigt's averages, an upper bound. Neighbours are counted within 1.32 times the cation's usual distance to its three nearest anions, and their means are over the cations. The mean bond length averages each kind of bond's median. The formation energy is from the elements' crystals and molecules, whose runs had their own cutoff and k-meshes, with no correction. The electrons' responses are plain r²SCAN's. The spectrum is of independent electrons on a finer mesh, with the empty bands raised by HSE06's shift. Tauc's line is fitted where α is 30,000 to 200,000 per cm, and no gap is given where it ends well below the cells' lowest transitions. The index is at 633 nm, from ε∞ in a finite field, with that spectrum's dispersion.", "check_against_measurements": {"summary": "Against measurements on dense films and bulk glasses of oxides and oxynitrides, this method's mean error, and its root-mean-square error in a change, were: density 1% low and 5% (45 cases); Young's modulus 18% low and 21% (29 cases); index 1% high and 3% (34 cases); dielectric constant κ 3% low and 37% (76 cases); Tauc gap 13% low and 23% (31 cases, and 1 with no value). Over amorphous materials of all sorts, they were 1% high and 2% for 50 bond lengths, and 1% high and 13% for 53 coordination numbers. No formation energy or thermal conductivity was compared.", "properties": {"density": {"bar": "met", "least_change_taken_as_resolved": "12%"}, "Young's modulus": {"bar": "missed, with an error in a change of 21% (23% among films), against a bar of 11% and 64% for predicting no change", "least_change_taken_as_resolved": "26%"}, "refractive index": {"bar": "missed, with an error in a change of 4.1% among films, against a bar of 3.5% and 19% for predicting no change", "least_change_taken_as_resolved": "7%"}, "dielectric constant κ": {"bar": "missed, with an error in a change of 37% (45% among films), against a bar of 15% and 90% for predicting no change", "least_change_taken_as_resolved": "57%"}, "Tauc gap": {"bar": "missed, with an error in a change of 23%, against a bar of 9% and 39% for predicting no change", "least_change_taken_as_resolved": "26%"}, "mean bond length": {"bar": "missed, with an error in a change of 2.7% among films, against a bar of 2% and 22% for predicting no change", "least_change_taken_as_resolved": "4%"}, "mean coordination number": {"bar": "missed, with an error in a change of 13% (15% among films), against a bar of 10% and 69% for predicting no change", "least_change_taken_as_resolved": "17%"}}}, "known_limit": "In the comparison with measurements, five of nine films with much La or Zr had a calculated κ of 1.6 to 1.8 times the measured one, though two of LaLuO₃ had a third too little. So a rise in κ that comes from adding either may not be real.", "atoms_in_the_cell": {"La": 2, "O": 65, "Si": 11, "Zr": 20}, "density_g_per_cm3": 4.548, "youngs_modulus_gpa": 97.698, "mean_coordination": 5.636, "mean_bond_length_angstrom": 2.055, "formation_energy_ev_per_atom": -3.409, "bulk_modulus_gpa": 68.493, "shear_modulus_gpa": 38.699, "failures": [], "structure_from_the_learned_potential": {"cubic_cell_side_angstrom": 10.787, "positions_angstrom": {"La": [[7.579, 2.515, 5.163], [8.877, 9.197, 5.148]], "O": [[9.991, 10.436, 3.0], [1.531, 8.537, 2.881], [0.051, 5.583, 5.563], [8.16, 5.051, 0.924], [9.969, 5.094, 2.949], [1.624, 10.716, 1.528], [7.43, 8.288, 10.066], [5.533, 6.928, 6.695], [4.616, 1.756, 5.727], [1.886, 4.67, 6.871], [5.876, 10.029, 0.621], [7.47, 1.453, 2.802], [6.141, 10.095, 8.608], [3.584, 8.968, 0.522], [1.315, 2.22, 0.209], [9.882, 7.689, 2.942], [0.375, 5.073, 0.309], [1.708, 8.797, 7.37], [6.907, 4.703, 6.249], [6.689, 7.764, 1.802], [1.577, 7.466, 0.165], [7.362, 3.464, 9.16], [4.457, 0.685, 2.776], [7.85, 6.465, 8.3], [0.025, 6.489, 8.925], [2.875, 3.509, 8.986], [1.907, 7.401, 5.252], [4.584, 4.633, 7.514], [3.153, 5.184, 0.422], [8.496, 6.761, 4.849], [2.051, 5.649, 2.859], [1.65, 2.621, 4.619], [9.915, 7.596, 0.177], [0.354, 10.27, 5.557], [4.253, 8.506, 8.934], [1.955, 0.045, 9.612], [4.71, 5.387, 2.369], [4.408, 8.457, 3.362], [10.288, 2.176, 2.351], [10.43, 0.006, 0.228], [9.282, 2.49, 10.691], [2.433, 0.558, 6.648], [4.315, 9.892, 6.177], [2.721, 6.24, 8.558], [9.234, 3.837, 6.633], [8.203, 0.969, 8.608], [5.325, 3.074, 3.367], [7.181, 1.39, 0.173], [4.705, 4.877, 4.963], [6.228, 6.517, 3.827], [10.127, 9.737, 8.568], [4.139, 1.253, 0.278], [7.418, 0.412, 6.232], [8.441, 9.646, 1.263], [2.454, 0.152, 4.041], [4.374, 0.968, 8.297], [5.437, 3.529, 0.471], [6.955, 9.072, 4.034], [5.449, 6.391, 9.859], [7.276, 4.453, 3.47], [0.352, 1.969, 7.636], [3.027, 3.308, 2.18], [9.951, 7.54, 6.905], [9.901, 1.94, 5.058], [7.876, 9.034, 7.468]], "Si": [[3.05, 4.72, 7.986], [0.334, 6.561, 10.516], [4.061, 0.617, 6.771], [8.002, 2.105, 9.734], [7.406, 10.625, 7.728], [3.206, 4.935, 2.037], [1.151, 0.623, 0.126], [5.644, 4.824, 3.597], [5.436, 5.354, 6.342], [5.958, 8.05, 3.351], [7.09, 8.976, 0.712]], "Zr": [[3.279, 9.755, 2.334], [1.116, 6.818, 7.061], [5.777, 1.787, 1.682], [8.725, 5.753, 6.538], [3.168, 3.0, 0.029], [4.447, 10.414, 9.823], [2.434, 9.402, 5.558], [10.755, 9.058, 1.636], [0.804, 0.041, 7.811], [0.649, 6.573, 3.815], [0.324, 3.289, 6.196], [9.256, 8.035, 8.887], [8.229, 6.226, 2.92], [9.972, 3.901, 1.301], [8.904, 0.869, 1.5], [6.635, 4.84, 10.389], [3.503, 7.169, 10.278], [0.447, 0.962, 3.984], [6.133, 7.894, 8.337], [3.566, 2.078, 4.045]]}}, "structure_relaxed_by_dft": {"cubic_cell_side_angstrom": 10.801, "positions_angstrom": {"La": [[7.593, 2.513, 5.168], [8.895, 9.203, 5.162]], "O": [[10.001, 10.449, 3.007], [1.531, 8.552, 2.891], [0.052, 5.589, 5.574], [8.179, 5.05, 0.935], [9.994, 5.107, 2.952], [1.625, 10.719, 1.523], [7.44, 8.305, 10.079], [5.517, 6.937, 6.706], [4.619, 1.75, 5.729], [1.883, 4.668, 6.888], [5.882, 10.046, 0.64], [7.483, 1.458, 2.803], [6.152, 10.118, 8.626], [3.591, 8.977, 0.525], [1.319, 2.22, 0.221], [9.895, 7.697, 2.945], [0.388, 5.076, 0.305], [1.703, 8.805, 7.381], [6.914, 4.715, 6.246], [6.703, 7.775, 1.801], [1.578, 7.483, 0.17], [7.366, 3.478, 9.195], [4.458, 0.69, 2.775], [7.859, 6.487, 8.3], [0.028, 6.505, 8.937], [2.885, 3.518, 9.009], [1.899, 7.412, 5.26], [4.584, 4.636, 7.517], [3.167, 5.198, 0.418], [8.513, 6.772, 4.849], [2.08, 5.675, 2.864], [1.657, 2.616, 4.631], [9.924, 7.602, 0.178], [0.357, 10.293, 5.57], [4.258, 8.531, 8.947], [1.948, 0.045, 9.618], [4.738, 5.39, 2.364], [4.414, 8.465, 3.362], [10.309, 2.169, 2.357], [10.44, 10.797, 0.23], [9.297, 2.488, 10.719], [2.434, 0.552, 6.654], [4.314, 9.898, 6.189], [2.725, 6.251, 8.566], [9.246, 3.842, 6.64], [8.212, 0.978, 8.628], [5.34, 3.08, 3.376], [7.19, 1.383, 0.175], [4.708, 4.892, 4.96], [6.244, 6.524, 3.825], [10.116, 9.76, 8.565], [4.143, 1.254, 0.282], [7.456, 0.406, 6.245], [8.458, 9.654, 1.267], [2.453, 0.155, 4.041], [4.375, 0.973, 8.309], [5.449, 3.527, 0.485], [6.97, 9.079, 4.031], [5.454, 6.411, 9.865], [7.301, 4.459, 3.477], [0.356, 1.972, 7.645], [3.036, 3.324, 2.187], [9.959, 7.545, 6.919], [9.913, 1.951, 5.054], [7.879, 9.038, 7.48]], "Si": [[3.052, 4.725, 8.001], [0.335, 6.568, 10.533], [4.063, 0.617, 6.781], [8.012, 2.114, 9.758], [7.425, 10.637, 7.747], [3.225, 4.952, 2.035], [1.148, 0.62, 0.125], [5.665, 4.826, 3.599], [5.438, 5.36, 6.346], [5.966, 8.058, 3.354], [7.101, 8.992, 0.712]], "Zr": [[3.285, 9.771, 2.337], [1.118, 6.821, 7.073], [5.784, 1.785, 1.685], [8.738, 5.76, 6.537], [3.171, 3.002, 0.037], [4.456, 10.436, 9.836], [2.427, 9.412, 5.566], [10.759, 9.066, 1.634], [0.794, 0.038, 7.814], [0.659, 6.585, 3.816], [0.325, 3.298, 6.203], [9.265, 8.038, 8.896], [8.244, 6.24, 2.912], [10.001, 3.902, 1.313], [8.912, 0.864, 1.505], [6.637, 4.859, 10.423], [3.506, 7.192, 10.287], [0.444, 0.965, 3.986], [6.136, 7.909, 8.342], [3.571, 2.083, 4.051]]}}, "run_times": ["melt and quench on the learned potential PET-MAD-S 1.6 (with VASP's single points, to correct its pressure), 6 runs (98 to 103 atoms): 5,881 to 10,558 s each on 4 vCPUs (AMD EPYC).", "r²SCAN+rVV10 relaxation in VASP, 6 runs (98 to 103 atoms): 426 to 1,078 s each on 16 vCPUs (AMD EPYC).", "r²SCAN response to a field in VASP, 4 runs (98 to 103 atoms): 1,697 to 3,085 s each on 16 vCPUs (AMD EPYC).", "r²SCAN+rVV10 force constants in VASP, 4 runs (98 to 103 atoms): 647 to 1,164 s each on 16 vCPUs (AMD EPYC).", "r²SCAN+rVV10 elastic constants in VASP, 6 runs (98 to 103 atoms): 601 to 1,430 s each on 16 vCPUs (AMD EPYC, Intel Xeon).", "HSE06 levels in VASP, 4 runs (98 to 103 atoms): 223 to 343 s each on 16 vCPUs (AMD EPYC).", "r²SCAN optical spectrum in VASP, 4 runs (98 to 103 atoms): 633 to 920 s each on 16 vCPUs (AMD EPYC, Intel Xeon)."]}